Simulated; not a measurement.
{"formula": "CaSe", "space_group": "Fm-3m", "property": "relaxed structure and ground state", "method": {"name": "SCAN", "program": "VASP 6.6.1", "in_general": "The crystal is relaxed with density functional theory in VASP, a plane-wave PAW code, using SCAN, a meta-GGA functional, with spin. DFT starts from a learned potential's guess (PET-MAD or PET-OMat) where that lies near the starting structure, and from the starting structure too where the guess goes far. A few collinear magnetic orders are tried wherever a moment survives, and the relaxation keeps the starting symmetry unless such an order lowers it. All this is at 0 K, for perfectly ordered crystals, without zero-point energy, spin–orbit coupling, a Hubbard U or long-range dispersion forces. VASP gives the energies, forces and stresses, and our own optimiser moves the atoms and the cell, with the stress corrected for the finite cutoff."}, "structure": {"cell": {"a": 5.922}, "sites": [["Ca", "4a", 0, 0, 0], ["Se", "4b", 0.5, 0.5, 0.5]], "relaxed_in": "SCAN", "starting_structure": "a measured one from the Crystallography Open Database", "before_relaxation": {"space_group": "Fm-3m", "cell": {"a": 5.91}, "sites": [["Ca", "4a", 0, 0, 0], ["Se", "4b", 0.5, 0.5, 0.5]]}}, "values": {"volume_Å3_per_atom": 25.96, "density_g_per_cm3": 3.81, "formation_energy_eV_per_atom": -2.282, "band_gap_eV": 2.51, "least_direct_gap_eV": 3.46, "magnetic_order": "none"}, "measured": ["Measured at an unlisted temperature: a = 5.910 Å (Wyckoff, Crystal Structures, volume 1, 1963; COD 9008607). That cell is probably in the old kX units, and so may be 0.2% too short. The relaxed volume is 0.6% larger."], "notes_on_the_results": {"notes": ["Relaxed CaSe: space group Fm-3m, 2 atoms in the primitive cell, 25.96 Å³ per atom, 3.81 g/cm³", "Neighbours: Ca has 6 Se at 2.96 Å [CaSe₆ octahedron]. Se has 6 Ca at 2.96 Å.", "Formation energy: −2.282 eV per atom, from fcc Ca (space group Fm-3m) and trigonal Se (space group P3_121).", "Magnetism: no moments survive from a start with parallel spins.", "Band gap (SCAN): 2.51 eV, indirect, from Γ to X. The least direct gap is 3.46 eV, at X."]}, "run_times": {"this_calculation": ["The learned potential PET-MAD, first guess at the structure, which DFT may not use (2 atoms): 12 s on 4 vCPUs (Intel Xeon).", "VASP, SCAN single point, 2 runs (2 atoms): 17 s (5×5×5 k-mesh, spin-polarised, light settings) and 20 s (7×7×7 k-mesh) on 4 vCPUs (AMD EPYC).", "The learned potential PET-OMat, finite-difference Hessian to precondition DFT's relaxation (2 atoms): 8 s on 4 vCPUs (AMD EPYC).", "VASP, SCAN relaxation (2 atoms, 5×5×5 k-mesh, 3 steps): 39 s on 4 vCPUs (AMD EPYC).", "VASP, SCAN single point with band energies (2 atoms, 6×6×6 k-mesh, bands at 52 k-points): 44 s on 4 vCPUs (AMD EPYC).", "Together these used 9.3 vCPU-minutes."]}}